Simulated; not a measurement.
{"formula": "NiZn3", "space_group": "P6_3/mmc", "property": "plasma frequency and Fermi velocity", "method": {"name": "r²SCAN", "program": "The DFT code and BoltzTraP2 26.3.1", "known_error": "In our tests on 28 metals, its plasma frequencies missed the measured ones by 13% in the median and were mostly too high, most of all in the magnets Fe and FeSn, at 1.7 and 2.6 times the measured."}, "notes": ["BoltzTraP2 interpolated the bands from 432 irreducible k-points. The sums over the Fermi surface are at 300 K, without spin–orbit coupling. The plasma frequency is Drude's, unscreened. All electrons are taken to have one mean free path λ, which isn't calculated. Correlations that make electrons heavier are left out."], "values": {"plasma_frequency_eV": 7.29, "rms_fermi_velocity_1e5_m_per_s": 8.22, "resistivity_times_mean_free_path_1e-16_ohm_m2": 8.08, "lowest_plasma_frequency_eV": 6.81, "highest_plasma_frequency_eV": 8.17, "resistivity_times_mean_free_path_along_best_axis_1e-16_ohm_m2": 6.81, "resistivity_times_mean_free_path_along_worst_axis_1e-16_ohm_m2": 8.91}, "structure": {"cell": {"a": 5.243, "c": 4.224}, "sites": [["Ni", "2c", "1/3", "2/3", 0.25], ["Zn", "6h", 0.8295, 0.659, 0.25]], "relaxed_in": "r²SCAN", "starting_structure": "a calculated one from the Open Quantum Materials Database"}, "ground_state": {"method": "r²SCAN", "program": "dft", "energy_above_hull_meV_per_atom": 34, "magnetic_order": "none"}, "notes_on_the_results": {"notes": ["The plasma frequency is 6.81 eV in the ab plane and 8.17 along c, with a root mean square of 7.29. On their own k-mesh, these sums have 0.38 states per eV and atom at the Fermi level.", "The resistivity times λ is 8.91 × 10⁻¹⁶ Ω m² in the ab plane and 6.81 along c, with a harmonic mean of 8.08."]}, "run_times": {"this_property": ["r²SCAN single point with band energies, 2 runs (8 atoms, 576 k-points): 14 s (bands at 72 k-points) and 17 s (bands at 189 k-points) on 4 vCPUs (AMD EPYC).", "r²SCAN single point with band energies, 3 runs (8 atoms, 576 k-points): from 7 s (bands at 432 k-points) to 12 s (bands at 320 k-points) on 16 vCPUs (AMD EPYC), summing to 28 s.", "BoltzTraP2, band interpolation and Boltzmann transport, 3 runs (8 atoms, 5 bands): from 11 s (72 irreducible k-points) to 20 s (432 irreducible k-points) on 4 vCPUs (AMD EPYC), summing to 43 s.", "Together these used 12 vCPU-minutes."]}}